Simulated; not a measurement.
{"formula": "CaAu2GeSe4", "space_group": "I222", "property": "Seebeck coefficient against doping and temperature", "of": {"carriers": "holes"}, "method": {"name": "Boltzmann equation at a constant relaxation time, on HSE06's bands with spin–orbit coupling, as our own script fitted them to its levels and r²SCAN's", "program": "The DFT code and BoltzTraP2 26.3.1", "known_error": "In our only tests with gaps over 1 eV in r²SCAN, on three oxides and TiCoSb, whose gaps reach 2.2 eV, it fell short of all 14 measured coefficients, typically by a third."}, "notes": ["BoltzTraP2 interpolated the bands from 173 k-points that symmetry leaves distinct, and misses further points near the edges by about 1 meV.", "Each mass is that of one parabolic band with as many holes and the same conductivity or Seebeck coefficient.", "The values without an axis are for grains of all orientations side by side.", "While one sign of carrier conducts, the coefficient depends on how the relaxation time changes with energy, and not on its length. The second set of values has scattering in proportion to the density of states, which in doped crystals missed measurements by more, nearly always falling short, and sometimes had the wrong sign.", "The highest power factor is sought among the dopings of 10¹⁷ to 10²¹ per cm³ that give the coefficient the carriers' own sign, and leave the Fermi level within 0.5 eV of the gap.", "Doping only moves the Fermi level in the static crystal's bands, which is crude at 10²¹ per cm³. Phonon drag and polarons are left out, and whether the crystal can be so doped or so heated isn't calculated.", "The remaining notes are on the crystal's structure and ground state.", "The gap in r²SCAN+rVV10 is typically 20 to 30% too narrow, by our tests."], "structure": {"cell": {"a": 6.584, "b": 7.136, "c": 8.773}, "sites": [["Ca", "2a", 0, 0, 0], ["Au", "4h", 0.5, 0.2866, 0], ["Ge", "2d", 0, 0.5, 0], ["Se", "8k", 0.2004, 0.3049, 0.1622]], "relaxed_in": "r²SCAN+rVV10", "starting_structure": "a calculated one from the Alexandria database"}, "values": {"net_doping_per_cm3": [1e+18, 1e+19, 1e+20, 1e+21], "seebeck_coefficient_microvolt_per_K": {"300 K": [438, 244, 83, 16], "600 K": [523, 326, 143, 35], "900 K": [573, 375, 186, 53]}, "seebeck_coefficient_with_scattering_by_density_of_states_microvolt_per_K": {"300 K": [394, 204, 56, -16], "600 K": [478, 282, 104, -20], "900 K": [524, 327, 139, -14]}, "seebeck_coefficient_by_axis_microvolt_per_K": {"a": {"300 K": [453, 259, 95, 18], "600 K": [545, 348, 164, 40], "900 K": [597, 400, 209, 61]}, "b": {"300 K": [434, 240, 79, 21], "600 K": [517, 320, 138, 43], "900 K": [567, 370, 182, 60]}, "c": {"300 K": [439, 245, 83, 10], "600 K": [523, 326, 142, 23], "900 K": [570, 373, 182, 39]}}, "conductivity_over_relaxation_time_1e18_per_ohm_m_s": {"300 K": [0.051, 0.51, 4.9, 31], "600 K": [0.049, 0.49, 4.7, 30], "900 K": [0.046, 0.46, 4.4, 28]}, "conductivity_over_relaxation_time_by_axis_1e18_per_ohm_m_s": {"a": {"300 K": [0.016, 0.16, 1.9, 19], "600 K": [0.018, 0.18, 1.9, 18], "900 K": [0.019, 0.19, 2.0, 17]}, "b": {"300 K": [0.072, 0.72, 6.6, 40], "600 K": [0.067, 0.66, 6.2, 39], "900 K": [0.061, 0.61, 5.7, 37]}, "c": {"300 K": [0.064, 0.64, 6.2, 36], "600 K": [0.062, 0.62, 6.0, 34], "900 K": [0.058, 0.58, 5.5, 32]}}, "undoped_seebeck_coefficient_microvolt_per_K": {"900 K": -153}, "undoped_seebeck_coefficient_with_scattering_by_density_of_states_microvolt_per_K": {"900 K": -198}, "undoped_seebeck_coefficient_by_axis_microvolt_per_K": {"a": {"900 K": -587}, "b": {"900 K": -118}, "c": {"900 K": 171}}, "undoped_conductivity_over_relaxation_time_1e18_per_ohm_m_s": {"900 K": 0.00037}, "undoped_conductivity_over_relaxation_time_by_axis_1e18_per_ohm_m_s": {"a": {"900 K": 0.00029}, "b": {"900 K": 0.00047}, "c": {"900 K": 0.00034}}, "undoped_carriers_of_each_sign_per_cm3": {"900 K": 3400000000000000.0}, "fermi_level_below_the_valence_band_top_eV": {"300 K": [-0.07, 0.0, 0.11, 0.49], "600 K": [-0.19, -0.07, 0.09, 0.47], "900 K": [-0.33, -0.15, 0.06, 0.45]}, "conductivity_mass_in_electron_masses": {"300 K": [0.56, 0.56, 0.57, 0.9], "600 K": [0.58, 0.58, 0.6, 0.93], "900 K": [0.61, 0.61, 0.64, 0.99]}, "seebeck_mass_in_electron_masses": {"300 K": [0.65, 0.65, 0.62, 0.54], "600 K": [0.63, 0.63, 0.62, 0.58], "900 K": [0.62, 0.62, 0.61, 0.59]}, "highest_power_factor_over_relaxation_time_1e10_W_per_m_K2_s": {"300 K": 3.9, "600 K": 9.7, "900 K": 16}, "doping_at_that_power_factor_per_cm3": {"300 K": 4e+19, "600 K": 9e+19, "900 K": 2e+20}, "seebeck_coefficient_at_that_power_factor_microvolt_per_K": {"300 K": 139, "600 K": 149, "900 K": 155}, "gap_of_these_bands_eV": 1.52}, "ground_state": {"method": "r²SCAN+rVV10", "program": "dft", "energy_above_hull_meV_per_atom": 68, "magnetic_order": "none"}, "notes_on_the_results": {"notes": ["The bands are r²SCAN's, corrected by a fit to HSE06's own levels at 38 k-points. Near the edges the fit misses a point that is left out of it by about 3 meV, on average.", "The bands have a gap of 1.52 eV, against a gap of 1.11 eV in r²SCAN with spin–orbit coupling.", "Within 0.3 eV of their top, the valence bands have maxima at the zone-boundary point k = (0, 0, 1) (one valley). Here k is in the reciprocal axes of the conventional cell. Valleys with a barrier of under 15 meV between them count as one.", "The undoped values hang on the gap, and the coefficient above all on the assumption that electrons and holes have the same relaxation time. At 900 K they hold only for a perfect crystal, since a real one's defects can outnumber so few carriers. At 300 and 600 K the gap is too wide for the sums to give them."]}, "run_times": {"this_property": ["r²SCAN single point, 2 runs (8 atoms): 7 s (48 k-points) and 15 s (192 k-points) on 4 vCPUs (AMD EPYC).", "r²SCAN single point with band energies, 2 runs (8 atoms, 48 k-points): 10 s (bands at 8 k-points) and 21 s (bands at 70 k-points) on 4 vCPUs (AMD EPYC).", "r²SCAN+SOC single point with band energies, 4 runs (8 atoms, 48 k-points): from 19 s (bands at 15 k-points) to 75 s (bands at 73 k-points) on 16 vCPUs (Intel Xeon), summing to 2.6 min.", "r²SCAN+SOC single point with band energies (8 atoms, 48 k-points, bands at 8 k-points): 54 s on 4 vCPUs (Intel Xeon).", "Gaussian-process model of a hybrid's correction to the bands, 3 runs: 1 s each on 4 vCPUs (AMD EPYC), summing to 3 s.", "HSE06+SOC single point with band energies, 2 runs (8 atoms, 3×3×3 k-mesh, light settings): 3.3 min (bands at 12 k-points) and 4.6 min (bands at 18 k-points) on 16 vCPUs (Intel Xeon).", "BoltzTraP2, band interpolation and Boltzmann transport (8 atoms, 6 bands, 173 irreducible k-points): 4 s on 4 vCPUs (AMD EPYC).", "BoltzTraP2, band interpolation and search for valleys (8 atoms, 6 bands, 173 irreducible k-points): 2 s on 4 vCPUs (AMD EPYC).", "Together these used 2.9 vCPU-hours."]}}